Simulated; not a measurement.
{"formula": "BaGeSi3O9", "space_group": "P-6c2", "property": "lattice thermal conductivity", "of": {"temperature_K": 600}, "method": {"name": "the phonons' Boltzmann equation with three-phonon, four-phonon and isotope scattering, and wave-like tunnelling between branches, on forces from r²SCAN", "program": "The DFT code, phono3py 4.13 and FourPhonon 1.3, with our own scripts for the force constants", "known_error": "In our test of r²SCAN near 300 K on 44 crystals that are bonded in three dimensions, it lay typically 13% above single crystals' measured values and 50% above polycrystals', and one in ten was off by a factor of 2."}, "notes": ["The crystal is taken as perfectly ordered, and any mixing of its elements on one kind of site, as in a solid solution, would usually lower the conductivity, and greatly if their masses differ widely.", "The conductivity is a mean over directions, for the perfect lattice as it is at 0 K, whether or not that survives to this temperature.", "The force constants were fitted to the forces in 50 randomly displaced supercells, with Born charges found by perturbation theory with r²SCAN.", "The strongest bonds set the cubic forces' share, which says little of a loosely held atom.", "The carriers' medians are weighted by the heat that each mode carries, and that of the free path needn't be the product of the other two. These medians follow whichever modes still carry the heat, so more scattering can raise them.", "Branches are counted from the lowest at each wavevector.", "The phonons' mesh has 245 wavevectors, and a listed mode's share of the heat is that of all its equivalent wavevectors together. The modes nearest Γ also stand for the longer waves that the mesh misses, so their shares, and those of the lowest frequencies, depend on the mesh.", "Tunnelling between branches is in the conductivity, and is left out of the shares of the heat and of the medians.", "The grains' walls are taken to scatter every phonon. The values by axis within one grain have the bulk crystal's tunnelling.", "An element's sites are numbered in the order in which the structure lists them.", "Wavevectors q are in the reciprocal axes of the conventional cell.", "The remaining notes are on the crystal's structure and ground state.", "The gap in r²SCAN is typically 20 to 30% too narrow, by our tests."], "values": {"conductivity_W_per_m_K": 2.6, "conductivity_by_axis_W_per_m_K": {"a": 2.0, "b": 2.0, "c": 3.7}, "isotopically_pure_conductivity_W_per_m_K": 2.6, "conductivity_in_100_nm_grains_W_per_m_K": 2.3, "conductivity_by_axis_within_one_100_nm_grain_W_per_m_K": {"a": 1.7, "b": 1.7, "c": 3.4}, "frequency_below_which_heat_is_carried_in_100_nm_grains_cm-1": {"50%": 111, "90%": 365}, "percent_of_heat_by_the_lowest_three_branches_in_100_nm_grains": 40, "lattice_thermal_diffusivity_mm2_per_s": 0.92, "isochoric_heat_capacity_MJ_per_m3_K": 2.78, "heat_carriers": {"median_free_path_nm": 4.9, "median_speed_km_per_s": 2.9, "median_lifetime_ps": 2.1, "percent_of_heat_capacity_that_carries_half_the_heat": 1.7}, "frequency_below_which_heat_is_carried_cm-1": {"50%": 81, "90%": 342}, "percent_of_heat_by_frequency_cm-1": {"0 to 50": 29, "50 to 100": 26, "100 to 150": 12, "150 to 200": 9, "200 to 250": 4, "250 to 300": 3, "300 to 350": 8, "350 to 400": 2, "400 to 450": 1, "450 to 500": 2, "over 500": 4}, "percent_of_heat_by_branch": {"1": 18, "2": 20, "3": 10, "4": 1, "5": 1, "6": 2, "7 to 84": 47}, "modes_that_carry_the_most_heat": [{"branch": 3, "at": "q = (1/7, 0, 0)", "equivalent_wavevectors": 6, "frequency_cm-1": 60, "speed_km_per_s": 6.6, "lifetime_ps": 5.4, "percent_of_heat": 6.9}, {"branch": 2, "at": "q = (1/7, 0, 1/5)", "equivalent_wavevectors": 12, "frequency_cm-1": 44, "speed_km_per_s": 3.3, "lifetime_ps": 12, "percent_of_heat": 6.3}, {"branch": 1, "at": "q = (1/7, 0, 0)", "equivalent_wavevectors": 6, "frequency_cm-1": 32, "speed_km_per_s": 3.4, "lifetime_ps": 16, "percent_of_heat": 5.4}, {"branch": 2, "at": "q = (1/7, 0, 0)", "equivalent_wavevectors": 6, "frequency_cm-1": 34, "speed_km_per_s": 3.8, "lifetime_ps": 13, "percent_of_heat": 5.4}, {"branch": 1, "at": "q = (1/7, 0, 1/5)", "equivalent_wavevectors": 12, "frequency_cm-1": 42, "speed_km_per_s": 3.4, "lifetime_ps": 7.7, "percent_of_heat": 4.2}, {"branch": 1, "at": "q = (0, 0, 1/5)", "equivalent_wavevectors": 2, "frequency_cm-1": 28, "speed_km_per_s": 4.1, "lifetime_ps": 18, "percent_of_heat": 2.6}, {"branch": 2, "at": "q = (0, 0, 1/5)", "equivalent_wavevectors": 2, "frequency_cm-1": 28, "speed_km_per_s": 4.1, "lifetime_ps": 18, "percent_of_heat": 2.6}, {"branch": 3, "at": "q = (0, 0, 1/5)", "equivalent_wavevectors": 2, "frequency_cm-1": 52, "speed_km_per_s": 5.9, "lifetime_ps": 6.8, "percent_of_heat": 2.1}], "heat_capacity_weighted_anharmonic_linewidth_percent_of_frequency": 3.4, "cubic_forces_at_classical_thermal_displacements_percent_of_harmonic": 18, "four_phonon_percent_of_heat_carrying_phonons_scattering": 13, "tunnelling_percent_of_conductivity": 29}, "structure": {"cell": {"a": 6.599, "c": 9.572}, "sites": [["Ba", "2a", 0, 0, 0], ["Ge", "2c", "1/3", "2/3", 0], ["Si", "6k", 0.4529, 0.039, 0.25], ["O", "6k", 0.4075, 0.2635, 0.25], ["O", "12l", 0.1013, 0.4281, 0.1097]], "relaxed_in": "r²SCAN", "starting_structure": "a calculated one from the Materials Cloud three-dimensional crystals database, as copied in the data set Massive Atomic Diversity"}, "ground_state": {"method": "r²SCAN", "program": "dft", "energy_above_hull_meV_per_atom": 0, "magnetic_order": "none"}, "notes_on_the_results": {"notes": ["The conductivity would be 13% higher without four-phonon scattering, and unchanged in the relaxation-time approximation.", "Our own correction for the longest sound waves, which phono3py's mesh samples poorly, gives 10% of the conductivity.", "Tunnelling isn't calculated again for the mean values without four-phonon scattering, with one isotope of each element and in grains, but is held at 0.75 W/(m K).", "By the fitted force constants, the lowest optical mode at Γ is 70 cm⁻¹, moving the atoms mostly along c, with 68% of its kinetic energy on Ba and 15% on O; and the lowest mode of the waves that double the cell, at M, is 32 cm⁻¹, moving the atoms mostly along c, with 74% of its kinetic energy on Ba and 23% on O (20% on O2). Under 40 cm⁻¹ the fit can be off by tens of cm⁻¹, and can hide a weak instability.", "A separate calculation of its harmonic spectrum, by frozen waves, found no imaginary mode at its own wavevectors."]}, "run_times": {"this_property": ["Drawing of randomly displaced supercells: 3 s on 4 vCPUs (AMD EPYC).", "r²SCAN single point, 44 runs: from 25 s (112 atoms, 4 k-points) to 3.5 min (140 atoms, 6 k-points) on 4 vCPUs, summing to 46 min.", "r²SCAN single point, 9 runs: from 11 s (84 atoms, 4 k-points) to 28 s (140 atoms, 4 k-points) on 16 vCPUs (AMD EPYC), summing to 2.7 min.", "r²SCAN single point (140 atoms, 4 k-points): 3 s on one H100 GPU.", "r²SCAN DFPT permittivity and Born charges with their ground state (28 atoms, 48 k-points, further k-points of its own for the field's response): 97 s on 4 vCPUs (Intel Xeon Platinum 8488C).", "phono3py and FourPhonon, phonon Boltzmann transport with three-phonon scattering and randomly sampled four-phonon processes, after a fit of force constants to given forces (28 atoms, 245 three-phonon q-points): 3.6 min on 16 vCPUs (AMD EPYC).", "Together these used 4.9 vCPU-hours and 3 s of an H100."]}}